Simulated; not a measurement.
{"formula": "C13H15N3O2", "space_group": "P-1", "property": "electric field gradients and quadrupole couplings", "method": {"name": "r²SCAN+rVV10", "program": "dft", "known_error": "In our tests on 74 crystals, 83 quadrupole couplings of various elements lay typically 10% from the measured ones, and within 25% four times in five, though small ones can be far off."}, "notes": ["The gradients are for atoms at rest. Vzz is the tensor's principal value of largest size. A coupling is the size of eQVzz/h, for the isotope's tabulated quadrupole moment Q (Stone, IAEA, INDC(NDS)-0833, 2021). A site's number counts its element's sites in the structure's order.", "Our tests had no ²H, and no ¹⁴N in a molecule. Where water or a CH₃, NH₃ or NH₄ group turns, a measured coupling is an average, and can be far smaller.", "The remaining notes are on the crystal's structure and ground state.", "In a crystal of molecules, the gap in r²SCAN+rVV10 was typically 35 to 45% narrower than by G₀W₀ in our tests."], "caution": "Some of these results are doubtful; see the notes after them.", "values": {"sites": {"C1": {"Vzz_1e21_V_per_m2": 0.73, "asymmetry": 0.43}, "C2": {"Vzz_1e21_V_per_m2": 2.44, "asymmetry": 0.32}, "C3": {"Vzz_1e21_V_per_m2": 3.36, "asymmetry": 0.07}, "C4": {"Vzz_1e21_V_per_m2": 5.04, "asymmetry": 0.06}, "C5": {"Vzz_1e21_V_per_m2": 0.27, "asymmetry": 0.89}, "C6": {"Vzz_1e21_V_per_m2": -2.34, "asymmetry": 0.26}, "C7": {"Vzz_1e21_V_per_m2": 1.7, "asymmetry": 0.92}, "C8": {"Vzz_1e21_V_per_m2": 0.79, "asymmetry": 0.12}, "C9": {"Vzz_1e21_V_per_m2": -3.17, "asymmetry": 0.17}, "C10": {"Vzz_1e21_V_per_m2": 2.28, "asymmetry": 0.51}, "C11": {"Vzz_1e21_V_per_m2": -3.42, "asymmetry": 0.96}, "C12": {"Vzz_1e21_V_per_m2": 3.47, "asymmetry": 0.08}, "C13": {"Vzz_1e21_V_per_m2": 2.49, "asymmetry": 0.31}, "H1": {"Vzz_1e21_V_per_m2": 2.82, "asymmetry": 0.04, "isotope": "2H", "quadrupole_coupling_size_MHz": 0.195, "highest_NQR_line_MHz": 0.148}, "H2": {"Vzz_1e21_V_per_m2": 2.81, "asymmetry": 0.06, "isotope": "2H", "quadrupole_coupling_size_MHz": 0.194, "highest_NQR_line_MHz": 0.149}, "H3": {"Vzz_1e21_V_per_m2": 2.88, "asymmetry": 0.05, "isotope": "2H", "quadrupole_coupling_size_MHz": 0.199, "highest_NQR_line_MHz": 0.152}, "H4": {"Vzz_1e21_V_per_m2": 2.68, "asymmetry": 0.07, "isotope": "2H", "quadrupole_coupling_size_MHz": 0.185, "highest_NQR_line_MHz": 0.142}, "H5": {"Vzz_1e21_V_per_m2": 2.83, "asymmetry": 0.04, "isotope": "2H", "quadrupole_coupling_size_MHz": 0.196, "highest_NQR_line_MHz": 0.149}, "H6": {"Vzz_1e21_V_per_m2": 2.76, "asymmetry": 0.03, "isotope": "2H", "quadrupole_coupling_size_MHz": 0.191, "highest_NQR_line_MHz": 0.144}, "H7": {"Vzz_1e21_V_per_m2": 2.81, "asymmetry": 0.02, "isotope": "2H", "quadrupole_coupling_size_MHz": 0.194, "highest_NQR_line_MHz": 0.147}, "H8": {"Vzz_1e21_V_per_m2": 3.02, "asymmetry": 0.08, "isotope": "2H", "quadrupole_coupling_size_MHz": 0.209, "highest_NQR_line_MHz": 0.161}, "H9": {"Vzz_1e21_V_per_m2": 2.81, "asymmetry": 0.03, "isotope": "2H", "quadrupole_coupling_size_MHz": 0.194, "highest_NQR_line_MHz": 0.147}, "H10": {"Vzz_1e21_V_per_m2": 3.25, "asymmetry": 0.17, "isotope": "2H", "quadrupole_coupling_size_MHz": 0.225, "highest_NQR_line_MHz": 0.178}, "H11": {"Vzz_1e21_V_per_m2": 2.67, "asymmetry": 0.08, "isotope": "2H", "quadrupole_coupling_size_MHz": 0.185, "highest_NQR_line_MHz": 0.142}, "H12": {"Vzz_1e21_V_per_m2": 3.53, "asymmetry": 0.17, "isotope": "2H", "quadrupole_coupling_size_MHz": 0.244, "highest_NQR_line_MHz": 0.194}, "H13": {"Vzz_1e21_V_per_m2": 2.74, "asymmetry": 0.03, "isotope": "2H", "quadrupole_coupling_size_MHz": 0.189, "highest_NQR_line_MHz": 0.143}, "H14": {"Vzz_1e21_V_per_m2": 2.87, "asymmetry": 0.03, "isotope": "2H", "quadrupole_coupling_size_MHz": 0.198, "highest_NQR_line_MHz": 0.15}, "H15": {"Vzz_1e21_V_per_m2": 2.96, "asymmetry": 0.06, "isotope": "2H", "quadrupole_coupling_size_MHz": 0.204, "highest_NQR_line_MHz": 0.156}, "O1": {"Vzz_1e21_V_per_m2": 15.1, "asymmetry": 0.34, "isotope": "17O", "quadrupole_coupling_size_MHz": 9.37, "highest_NQR_line_MHz": 2.75}, "O2": {"Vzz_1e21_V_per_m2": -14.2, "asymmetry": 0.22, "isotope": "17O", "quadrupole_coupling_size_MHz": 8.79, "highest_NQR_line_MHz": 2.61}, "N1": {"Vzz_1e21_V_per_m2": -8.61, "asymmetry": 0.37, "Vzz_axis": "at 70° to the line to its nearest atom, an H", "isotope": "14N", "quadrupole_coupling_size_MHz": 4.25, "highest_NQR_line_MHz": 3.58}, "N2": {"Vzz_1e21_V_per_m2": -8.28, "asymmetry": 0.27, "Vzz_axis": "at 88° to its shortest bond (to C)", "isotope": "14N", "quadrupole_coupling_size_MHz": 4.09, "highest_NQR_line_MHz": 3.34}, "N3": {"Vzz_1e21_V_per_m2": 9.41, "asymmetry": 0.68, "Vzz_axis": "at 58° to its shortest bond (to C)", "isotope": "14N", "quadrupole_coupling_size_MHz": 4.65, "highest_NQR_line_MHz": 4.27}}}, "structure": {"cell": {"a": 7.051, "b": 8.324, "c": 10.501, "alpha": 98.31, "beta": 108.84, "gamma": 97.32}, "sites": [["C", "2i", 0.104, 0.0207, 0.1792], ["C", "2i", 0.1736, 0.492, 0.7818], ["C", "2i", 0.1718, 0.4204, 0.8926], ["C", "2i", 0.189, 0.2019, 0.233], ["C", "2i", 0.2589, 0.7964, 0.4955], ["C", "2i", 0.2631, 0.667, 0.5649], ["C", "2i", 0.2637, 0.5111, 0.0267], ["C", "2i", 0.267, 0.1106, 0.5708], ["C", "2i", 0.2715, 0.6562, 0.8047], ["C", "2i", 0.271, 0.938, 0.5918], ["C", "2i", 0.2679, 0.4394, 0.1475], ["C", "2i", 0.3568, 0.676, 0.0481], ["C", "2i", 0.3619, 0.7482, 0.9386], ["H", "2i", 0.0534, 0.9997, 0.8903], ["H", "2i", 0.0957, 0.4227, 0.6781], ["H", "2i", 0.0964, 0.2934, 0.8752], ["H", "2i", 0.098, 0.2605, 0.286], ["H", "2i", 0.1046, 0.9625, 0.266], ["H", "2i", 0.1246, 0.1188, 0.492], ["H", "2i", 0.1956, 0.9621, 0.1268], ["H", "2i", 0.2544, 0.7868, 0.3911], ["H", "2i", 0.2793, 0.1906, 0.6661], ["H", "2i", 0.2891, 0.4854, 0.4315], ["H", "2i", 0.3468, 0.224, 0.303], ["H", "2i", 0.3482, 0.4494, 0.5919], ["H", "2i", 0.3924, 0.157, 0.5382], ["H", "2i", 0.428, 0.7466, 0.1519], ["H", "2i", 0.4358, 0.875, 0.9543], ["O", "2i", 0.1838, 0.2797, 0.1169], ["O", "2i", 0.3436, 0.5183, 0.2657], ["N", "2i", 0.2583, 0.5031, 0.5202], ["N", "2i", 0.2741, 0.7336, 0.6953], ["N", "2i", 0.2827, 0.9025, 0.7129]], "relaxed_in": "r²SCAN+rVV10", "starting_structure": "a measured one from the Crystallography Open Database"}, "ground_state": {"method": "r²SCAN+rVV10", "program": "dft", "energy_above_hull_meV_per_atom": 184, "magnetic_order": "none"}, "notes_on_the_results": {"notes": ["By Löwdin's projections, N1's p orbital along the axis of Vzz holds 1.71 electrons, and the two across it 1.27 each on average; N2's p orbital along the axis of Vzz holds 1.53 electrons, and the two across it 1.13 each on average; N3's p orbital along the axis of Vzz holds 0.96 electrons, and the two across it 1.43 each on average. These counts move charge from anions to cations, so they compare only between sites with like neighbours, and to about 0.03 electron. In our tests such counts followed large changes of a gradient, but not always those of about 10%.", "Where the asymmetry is near 1, Vzz's sign and axis say little.", "The remaining notes are on the crystal's structure and ground state.", "Its volume ends 5% smaller than in the measured structure from which it began. The calculation leaves out thermal and zero-point expansion."]}, "run_times": {"this_property": ["r²SCAN+rVV10 single point with electric field gradients (66 atoms, 72 k-points): 26 s on 16 vCPUs (Intel Xeon).", "r²SCAN+rVV10 single point (66 atoms, 72 k-points): 30 s on 16 vCPUs (AMD EPYC).", "Together these used 15 vCPU-minutes."]}}